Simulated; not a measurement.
{"series": "The resistance of the Σ73 (830)[001] symmetric tilt boundary in cubic conductors", "what_changes": "the conductor, and with it any crystal structure and the boundary's lowest form, such as which element lies on its plane", "about": "These values are gathered from the members' own records, and the series may have further members that aren't given here. A pair of members is compared in the methods that have both. The methods disagree on it if two put it in opposite orders, each by more than any stated margin, and it's otherwise too close to tell if one is within that margin. Signs are counted likewise. A percentage is null where the mean size is within the margin. Agreement between methods doesn't show that they're right.", "quantities": [{"quantity": "the specific resistance at 300 K, in fΩ m²", "methods_and_checks": [{"for": ["Cu (fcc)", "Al (fcc)", "Rh (fcc)"], "about": "Landauer transmission from plane-wave DFT, in r²SCAN, PBEsol and LAK (the meta-GGA of Lebeda, Aschebrock and Kümmel), across one flat, ordered boundary that r²SCAN relaxed from potentials' proposals. The resistance leaves out the perfect crystals' ballistic one. This method missed its lab check. As a share of what measured polycrystals show for each boundary crossed, which is itself uncertain by up to twofold, the median resistance of clean coincidence boundaries was about 90% in Al, 20% in Cu and 20% in Ni. Against less certain measurements it was about 50% in Au and 80% in Mo. Aluminium's coherent twin resisted 9 times as much as in its one measurement, in each of two programs. Earlier studies by this method missed too, as real boundaries in bulk metals resisted more than the calculated ones."}, {"for": ["Ir (fcc)"], "about": "Landauer transmission from plane-wave DFT, in r²SCAN, PBEsol, LAK (the meta-GGA of Lebeda, Aschebrock and Kümmel) and PBEsol+SOC (with spin–orbit coupling), across one flat, ordered boundary that r²SCAN relaxed from potentials' proposals. The resistance leaves out the perfect crystals' ballistic one. This method missed its lab check. As a share of what measured polycrystals show for each boundary crossed, which is itself uncertain by up to twofold, the median resistance of clean coincidence boundaries was about 90% in Al, 20% in Cu and 20% in Ni. Against less certain measurements it was about 50% in Au and 80% in Mo. Aluminium's coherent twin resisted 9 times as much as in its one measurement, in each of two programs. Earlier studies by this method missed too, as real boundaries in bulk metals resisted more than the calculated ones."}], "members": [{"member": "Cu (fcc)", "r²SCAN": 0.154, "PBEsol": 0.152, "LAK": 0.158}, {"member": "Al (fcc)", "r²SCAN": 0.35, "PBEsol": 0.324, "LAK": 0.356}, {"member": "Ir (fcc)", "note": "In the transmission's longer slab r²SCAN leaves a force of 0.11 eV/Å on a relaxed atom.", "r²SCAN": 0.751, "PBEsol": 0.742, "LAK": 0.783, "PBEsol+SOC": 0.77}, {"member": "Rh (fcc)", "note": "In the transmission's longer slab r²SCAN leaves a force of 0.11 eV/Å on a relaxed atom.", "r²SCAN": 0.496, "PBEsol": 0.51, "LAK": 0.477}], "agreement": {"margin": 0.02, "all methods": {"on_each_member's_sign": {"agree": 4, "disagree": 0}, "on_each_pair's_order": {"agree": 6, "disagree": 0}}, "PBEsol against r²SCAN": {"on_each_member's_sign": {"agree": 4, "disagree": 0}, "on_each_pair's_order": {"agree": 6, "disagree": 0}, "mean_difference": -0.00575, "mean_absolute_difference_as_percent_of_the_mean_size": 2.9, "mean_absolute_difference_in_changes_between_members_as_percent_of_their_mean_size": 6.6}, "LAK against r²SCAN": {"on_each_member's_sign": {"agree": 4, "disagree": 0}, "on_each_pair's_order": {"agree": 6, "disagree": 0}, "mean_difference": 0.00575, "mean_absolute_difference_as_percent_of_the_mean_size": 3.5, "mean_absolute_difference_in_changes_between_members_as_percent_of_their_mean_size": 8.0}}}]}